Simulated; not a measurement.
{"subject": "Diffusion of one Pb adatom on bare Si(100), with buckled dimers (p(2×2))", "series": ["Adatoms on bare Si(100), with buckled dimers (p(2×2)), in which the adatom changes", "Pb adatoms on bare faces of compounds and semiconductors, in which the substrate changes"], "substrate": "The cell has H₁₆Si₅₆ and one adatom, in 10.87 × 10.87 Å at 90°, and is 24.7 Å high. The slab was cut from the bulk crystal, with 7 atomic layers and an H-capped back. The lowest 2 layers and their H are held. Its lattice constants are r²SCAN+rVV10's. The p(2×2) buckling stands in for the real face's closely related c(4×2). The clean slab was relaxed in each semilocal method, also from one random shake, which found nothing lower by over 0.02 eV.", "method": {"r²SCAN+rVV10": "Plane-wave PAW in the DFT code, with a cutoff of 510 eV (the middle of a smooth one), 2 × 2 k-points shifted off Γ, Gaussian smearing of 0.01 eV extrapolated to zero, and a dipole correction. Spin is collinear, with a free moment. Each site and saddle is converged to 0.03 eV/Å on DFT's own forces, and each saddle's DFT curvature along its path is negative or nearly zero, unless a doubt says otherwise. Forces had an SCF tolerance of 1e-6 eV an atom, which is looser than the default. Each energy had the default, and the program's search for lower electronic states.", "rev-vdW-DF2": "Converged in the same way in the same cell, with a cutoff of 510 eV. r²SCAN+rVV10's points didn't give its barriers, so it had a search of its own, from those paths.", "PBEsol": "Converged in the same way in the same cell, with a cutoff of 510 eV. r²SCAN+rVV10's points didn't give its barriers, so it had a search of its own, from those paths.", "HSE06+D3(BJ)": "Single points on r²SCAN+rVV10's structures, at 510 eV, with the search for lower electronic states. D3 has its published weights, under which its coefficients can jump along a path, so the barriers are HSE06's without it. Only each route's highest saddle was repeated.", "search": "The learned potential PET-MAD-S v1.6.0, corrected to this case's 491 r²SCAN+rVV10 points, proposed the structures. From 17 unlike places it found 28 sites and traced 242 paths between sites. Exchange with the surface's atoms isn't covered. Every energy here is DFT's, but which sites a saddle joins, and the stability of each point in other directions, rest on that corrected potential. One more round let routes stop at minima beneath the surface that lie above the lowest site, and gave no clearly lower route on the corrected potential.", "left_out": "The energies have no zero-point or thermal part, and no spin–orbit coupling. The cell is neutral, and the surface has no defects but those named."}, "known_errors": ["Against 87 measured barriers on flat faces, mostly of metals, r²SCAN+rVV10's median error is 26% (0.08 eV), more often too high than too low, which misses our mark of 20%. Between cases that share an adatom or a substrate and differ by over 0.1 eV, it has the right order in 169 of 186 pairs, with a mean error of 47% of the mean difference. The measurements have errors too, and those of different laboratories sometimes differ severalfold. Only 9 of them aren't on metals (Ge(001), Si(001), TiO2(110), graphene), and there the median error is 31% (0.09 eV), or 26% in PBEsol.", "Against 26 measured adsorption energies of metal atoms, nearly all on metals, r²SCAN+rVV10's median error is 26% (0.53 eV; always guessing the measured median gives 15%), and it binds too strongly in 21. That misses our mark of 10%.", "A harder search from other starts, begun on another potential, was made for 19 random cases of this sort (4 slower ones, on the less symmetric faces above all, had not ended, and may do worse). It changed 1 of 18 barriers by over 0.03 eV (+0.12 eV), and 3 more had a value in only one of the searches. Rearranged structures are only met by chance, and it met one over 0.1 eV below the usual search's lowest in 4 of those cases. In one its lowest site was 0.1 eV (3%) lower.", "Thicker or wider slabs of this sort weren't tried with an adatom."], "meanings": "An adsorption energy is from the clean slab and the free atom, and is negative where the atom binds. A barrier for hopping is the highest saddle on the lowest route that was found from the adatom's lowest site to a copy of it, less that site's energy. A structure counts as rearranged, and not as a site, if an atom of the slab has left its place, or if the adatom lies over 2 Å below where it would touch the slab from above (by covalent radii).", "doubts": ["Some of these results are doubtful; see the notes after them."], "energies_eV": {"adsorption energy": {"r²SCAN+rVV10": -3.252, "rev-vdW-DF2": -3.163, "PBEsol": -3.352, "HSE06+D3(BJ)": -3.313}}, "not_found": ["rev-vdW-DF2 has no barrier for hopping in the easiest direction, as its search ended with no route whose site and highest saddle it had both matched to converged ones.", "PBEsol has no barrier for hopping in the easiest direction, as its search ended with no route whose site and highest saddle it had both matched to converged ones."], "agreement_between_methods": ["The barrier for hopping spans 0.059 eV among these 2 methods, or 22% of their mean size.", "The adsorption energy spans 0.189 eV among these 4 methods, or 6% of their mean size.", "They agree on the sign of each energy that more than one of them gives."], "rates_per_second": {"about": "At 25, 100, 250 and 400 °C, for crossing one copy of that saddle from the site that its barrier counts from, by transition-state theory with no tunnelling or recrossing. Every method takes r²SCAN+rVV10's prefactors, which treat the adatom alone, on a held slab, as a quantum harmonic oscillator. The prefactors haven't been checked against measurements, and an error of 0.1 eV in a barrier changes a rate 49-fold at 25 °C and 5.6-fold at 400 °C.", "hopping, in any other direction": {"prefactor": "1.4e12, 1.4e12, 1.4e12, 1.4e12 (from vibrations of 1.1, 2.0 and 2.8 THz at the site, and 1.7 and 2.7 THz across the saddle)", "r²SCAN+rVV10": "2.6e6, 3.7e7, 7.5e8, 4.0e9", "HSE06": "1.5e7, 1.5e8, 2.0e9, 8.7e9", "fastest_over_slowest": "5.8, 4.1, 2.7, 2.2"}}, "sites_and_saddles_in_r²SCAN+rVV10": {"lowest site": {"nearest_neighbours_A": "1 Si at 2.76, 1 Si at 2.78, 1 Si at 2.93", "height_over_the_clean_slab's_outermost_atom_A": 1.08, "most_displaced_atom_of_the_slab": "Si, by 0.58 Å", "adatom's_Bader_charge_e": 0.46, "adatom's_Hirshfeld_moment_muB": 0.0, "highest_filled_and_lowest_empty_level_at_the_sampled_k_points_from_the_vacuum_eV": {"r²SCAN+rVV10": [-4.72, -4.15], "HSE06+D3(BJ)": [-4.84, -3.95]}, "atoms_around_the_adatom_A": "Pb 0.00 0.00 0.00; Si -0.17 -2.42 -1.32; Si 2.46 0.15 -1.28; Si 0.74 -0.71 -2.75; Si -2.19 2.09 -2.56; Si -0.72 0.75 -3.87; Si -3.83 1.16 -1.12"}, "saddle of the hop in another direction": {"energy_over_the_lowest_site_eV": 0.339, "nearest_neighbours_A": "1 Si at 2.74, 1 Si at 2.88", "height_over_the_clean_slab's_outermost_atom_A": 1.76, "most_displaced_atom_of_the_slab": "Si, by 0.42 Å", "adatom's_Bader_charge_e": 0.5, "adatom's_Hirshfeld_moment_muB": 0.0, "highest_filled_and_lowest_empty_level_at_the_sampled_k_points_from_the_vacuum_eV": {"r²SCAN+rVV10": [-4.57, -4.19], "HSE06+D3(BJ)": [-4.71, -4.03]}, "adatom's_rough_share_of_the_motion_along_the_path": 0.82, "atoms_around_the_adatom_A": "Pb 0.00 0.00 0.00; Si -0.78 -1.53 -2.13; Si 1.76 1.08 -2.01; Si 0.08 0.20 -3.45; Si 0.93 -3.19 -1.74; Si 3.45 -0.42 -2.58"}, "other site 1": {"energy_over_the_lowest_site_eV": 0.02, "nearest_neighbours_A": "2 Si at 2.78, 1 Si at 2.93", "height_over_the_clean_slab's_outermost_atom_A": 1.06, "most_displaced_atom_of_the_slab": "Si, by 0.85 Å", "adatom's_Bader_charge_e": 0.51, "adatom's_Hirshfeld_moment_muB": 0.0, "highest_filled_and_lowest_empty_level_at_the_sampled_k_points_from_the_vacuum_eV": {"r²SCAN+rVV10": [-4.66, -4.01]}, "atoms_around_the_adatom_A": "Pb 0.00 0.00 0.00; Si -0.09 -2.48 -1.26; Si 2.48 0.09 -1.26; Si 0.76 -0.76 -2.72; Si -2.12 2.13 -2.53; Si -0.71 0.71 -3.84; Si -3.74 1.08 -1.14; Si -1.07 3.75 -1.14"}, "other site 2": {"energy_over_the_lowest_site_eV": 0.077, "nearest_neighbours_A": "1 Si at 2.74, 1 Si at 2.82, 1 Si at 2.92", "height_over_the_clean_slab's_outermost_atom_A": 1.08, "most_displaced_atom_of_the_slab": "Si, by 0.48 Å", "adatom's_Bader_charge_e": 0.45, "adatom's_Hirshfeld_moment_muB": 0.0, "highest_filled_and_lowest_empty_level_at_the_sampled_k_points_from_the_vacuum_eV": {"r²SCAN+rVV10": [-4.81, -4.36]}, "atoms_around_the_adatom_A": "Pb 0.00 0.00 0.00; Si 2.38 0.04 -1.36; Si -0.33 -2.47 -1.31; Si 0.58 -0.76 -2.76; Si -2.24 2.16 -2.56; Si -0.89 0.69 -3.87; Si -1.31 3.79 -1.09"}, "other site 3": {"energy_over_the_lowest_site_eV": 0.184, "nearest_neighbours_A": "1 Si at 2.73, 1 Si at 2.87, 1 Si at 3.22", "height_over_the_clean_slab's_outermost_atom_A": 1.88, "most_displaced_atom_of_the_slab": "Si, by 0.92 Å, with its neighbours 1 Si at 2.30, 1 Si at 2.31, 1 Si at 2.32 Å", "adatom's_Bader_charge_e": 0.47, "adatom's_Hirshfeld_moment_muB": 0.0, "highest_filled_and_lowest_empty_level_at_the_sampled_k_points_from_the_vacuum_eV": {"r²SCAN+rVV10": [-4.53, -4.04]}, "atoms_around_the_adatom_A": "Pb 0.00 0.00 0.00; Si -0.30 -1.55 -2.22; Si -1.98 0.18 -2.06; Si 2.30 1.03 -1.99; Si 1.42 -0.61 -3.48; Si 0.82 2.65 -2.73; Si -1.23 1.88 -3.47"}}, "in_the_other_searches": {"rev-vdW-DF2": {"lowest site": {"nearest_neighbours_A": "1 Si at 2.77, 1 Si at 2.86, 1 Si at 2.95", "size_of_the_adatom's_moment_muB": 0.0}}, "PBEsol": {"lowest site": {"nearest_neighbours_A": "1 Si at 2.75, 1 Si at 2.79, 1 Si at 2.88", "size_of_the_adatom's_moment_muB": 0.0}}}, "clean_surface": {"band_edges_on_a_Γ_centred_2x2_mesh_from_the_vacuum_eV": {"r²SCAN+rVV10": [-5.36, -4.98], "HSE06+D3(BJ)": [-5.52, -4.79]}, "the_same_at_the_k_points_of_the_adatom's_runs,_which_can_miss_the_edges": {"r²SCAN+rVV10": [-5.35, -4.9], "HSE06+D3(BJ)": [-5.51, -4.7]}}, "free_atom": {"moment_muB": {"r²SCAN+rVV10": 2.0, "rev-vdW-DF2": 2.0, "PBEsol": 2.0, "HSE06+D3(BJ)": 2.0}, "has_fractional_occupations_in": ["rev-vdW-DF2", "PBEsol"]}, "notes_on_the_results": {"doubts": ["The search in r²SCAN+rVV10 ended with a site or path that DFT hadn't converged and that might change a barrier.", "The search in r²SCAN+rVV10, rev-vdW-DF2 and PBEsol stopped at its limit of paths or time, with rival routes untraced, so a barrier may be too high, and the direction that is called the easiest is only the easiest that was found.", "At the saddle of the hop in the easiest direction an atom far from the adatom has moved by 0.8 Å, so its energy probably depends on the cell's size.", "At the other site 1 an atom far from the adatom has moved by 0.8 Å, so its energy probably depends on the cell's size.", "For the lowest site, saddle of the hop in the easiest direction, saddle of the hop in another direction and clean slab, the program warned in HSE06+D3(BJ) that D3's coefficients switch near this geometry, which affects the adsorption energy.", "In r²SCAN+rVV10 and HSE06+D3(BJ) the spin differs between a site and its saddle. The barrier assumes that it changes freely, and a crossing of the two states elsewhere on the path could lie higher.", "In HSE06+D3(BJ) the spin differs between a site and its saddle. The barrier assumes that it changes freely, and a crossing of the two states elsewhere on the path could lie higher."]}, "run_times": ["r²SCAN+rVV10 relaxation of a clean slab (72 atoms): 61 s on 16 vCPUs (AMD EPYC).", "search for sites and paths on the learned potential PET-MAD-S v1.6.0 (73 atoms): 570 s on 8 vCPUs (Intel Xeon).", "r²SCAN+rVV10 single points that steer the search in the DFT code, 72 runs (73 atoms): 11 to 38 s each on one H100.", "search for sites and paths on the learned potential PET-MAD-S v1.6.0, corrected to the DFT points so far (73 atoms): 1,385 s on 8 vCPUs (Intel Xeon).", "search for sites and paths on the learned potential PET-MAD-S v1.6.0, corrected to the DFT points so far, 21 runs (73 atoms): 2,001 to 14,684 s each on 16 vCPUs (AMD EPYC, Intel Xeon).", "r²SCAN+rVV10 points that settle a minimum, and its search for lower states, in the DFT code, 11 runs (73 atoms): 29 to 85 s each on one H100.", "r²SCAN+rVV10 points that settle a saddle, and its search for lower states, in the DFT code, 41 runs (73 atoms): 27 to 248 s each on one H100.", "r²SCAN+rVV10 single point of a clean slab, with the search for lower states, in the DFT code (72 atoms): 67 s on 16 vCPUs (AMD EPYC).", "r²SCAN+rVV10 states of a free atom in the DFT code (1 atoms): 174 s on 8 vCPUs (AMD EPYC).", "r²SCAN+rVV10 single point of a clean slab, for its band edges, in the DFT code (72 atoms): 7 s on one H100.", "r²SCAN+rVV10 single points for the adatom's vibrations in the DFT code, 3 runs (73 atoms): 16 to 34 s each on one H100.", "rev-vdW-DF2 relaxation of a clean slab, 2 runs (72 atoms): 26 to 85 s each on 16 vCPUs (AMD EPYC).", "rev-vdW-DF2 single point of a clean slab, with the search for lower states, in the DFT code (72 atoms): 47 s on 16 vCPUs (AMD EPYC).", "rev-vdW-DF2 states of a free atom in the DFT code (1 atoms): 73 s on 8 vCPUs (AMD EPYC).", "rev-vdW-DF2 points that settle a saddle, and its search for lower states, in the DFT code, 11 runs (73 atoms): 33 to 84 s each on one H100.", "rev-vdW-DF2 points that settle a minimum, and its search for lower states, in the DFT code, 4 runs (73 atoms): 31 to 49 s each on one H100.", "rev-vdW-DF2 single points that steer the search in the DFT code, 21 runs (73 atoms): 14 to 36 s each on one H100.", "PBEsol relaxation of a clean slab, 2 runs (72 atoms): 13 to 61 s each on 16 vCPUs (AMD EPYC).", "PBEsol single point of a clean slab, with the search for lower states, in the DFT code (72 atoms): 36 s on 16 vCPUs (AMD EPYC).", "PBEsol states of a free atom in the DFT code (1 atoms): 90 s on 8 vCPUs (AMD EPYC).", "PBEsol points that settle a saddle, and its search for lower states, in the DFT code, 5 runs (73 atoms): 48 to 90 s each on one H100.", "PBEsol points that settle a minimum, and its search for lower states, in the DFT code, 3 runs (73 atoms): 28 to 45 s each on one H100.", "PBEsol single points that steer the search in the DFT code, 12 runs (73 atoms): 12 to 31 s each on one H100.", "HSE06+D3(BJ) single point of a clean slab, with the search for lower states, in the DFT code (72 atoms): 26 s on one H100.", "HSE06+D3(BJ) states of a free atom in the DFT code (1 atoms): 177 s on 8 vCPUs (AMD EPYC).", "HSE06+D3(BJ) single point of a clean slab, for its band edges, in the DFT code (72 atoms): 10 s on one H100.", "HSE06+D3(BJ) single points, with the search for lower states, in the DFT code (73 atoms): 63 s on one H100."]}